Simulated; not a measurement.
{"formula": "Sr2Rh3O8", "space_group": "C2/m", "property": "effective masses", "method": {"name": "r²SCAN without spin–orbit coupling or phonons, as the bare bands' conductivity masses, averaged over each edge's carriers at 300 K", "program": "The DFT code and BoltzTraP2 26.3.1"}, "notes": ["A carrier's mass is the harmonic mean over directions.", "The distance to the next band is the least at one k-point, among the states within 0.1 eV of the edge.", "The masses are averaged over magnetic domains.", "The moments are held in their order, which a real crystal may have lost at 300 K. Another order, even of nearly the same energy, can halve or double a heavy mass.", "The remaining notes are on the crystal's structure and ground state.", "r²SCAN can choose the wrong magnetic order, or give one to a crystal that really has none."], "caution": "Some of these results are doubtful; see the notes after them.", "structure": {"cell": {"a": 11.484, "b": 6.22, "c": 5.296, "beta": 110.14}, "sites": [["Sr", "4i", 0.2772, 0, 0.8293], ["Rh", "2a", 0, 0, 0], ["Rh", "4h", 0, 0.2552, 0.5], ["O", "4i", 0.0943, 0, 0.4068], ["O", "4i", 0.3995, 0, 0.5359], ["O", "8j", 0.0971, 0.2199, 0.8878]], "relaxed_in": "r²SCAN", "starting_structure": "a calculated one from the Alexandria database"}, "values": {"electron_mass_mₑ": 5.4, "electron_masses_by_direction_mₑ": {"along b": 3.3, "at 8° from the normal to the ab plane": 5.2, "at 8° from a": 18}, "electron_density_of_states_mass_mₑ": 7.5, "effective_density_of_conduction_states_at_300_K_per_cm3": 5.1e+20, "distance_to_the_next_conduction_band_of_its_spin_eV": 0.05, "hole_mass_mₑ": 3.9, "hole_masses_by_direction_mₑ": {"along b": 2.8, "at 2° from the normal to the ab plane": 3.4, "at 2° from a": 8.2}, "hole_density_of_states_mass_mₑ": 5.5, "effective_density_of_valence_states_at_300_K_per_cm3": 3.3e+20, "distance_to_the_next_valence_band_of_its_spin_eV": 0.06}, "ground_state": {"method": "r²SCAN", "program": "dft", "energy_above_hull_meV_per_atom": 0, "magnetic_order": "antiferromagnetic"}, "notes_on_the_results": {"notes": ["The gap of these bands, 0.31 eV, is well under HSE06's, 1.61, but HSE06 can overstate the gaps of such compounds, so either may be the nearer.", "The real crystal may be a metal, without these band edges.", "The magnetic cell is twice as large as the crystal's primitive cell. That folds the bands, so the next band can be the same one, brought from another wavevector.", "The remaining notes are on the crystal's structure and ground state.", "In its magnetic order, a distortion strains the crystal by up to 0.7% and shifts atoms by up to 0.05 Å, which is averaged out in the structure that is given.", "Without a U, the gap in r²SCAN of a compound with moments on an open d shell can be several times too narrow.", "The ground state leaves out spin–orbit coupling, which is strong on Rh, and can change or remove the moments, and with them the order and any gap."], "on_the_method": {"known_error": "We have no test on magnets or on bands as narrow as its electrons' and holes', whose masses depend strongly on the functional, and whose real carriers often hop as small polarons."}}, "run_times": {"this_property": ["r²SCAN single point with band energies, 6 runs (26 atoms, 256 k-points, spin-polarised): from 48 s (bands at 2 k-points) to 2.4 min (bands at 320 k-points) on 16 vCPUs (AMD EPYC), summing to 8.9 min.", "BoltzTraP2, band interpolation and Boltzmann transport (26 atoms, 18 bands, 426 irreducible k-points): 10 s on 4 vCPUs (Intel Xeon).", "Together these used 2.4 vCPU-hours."]}}